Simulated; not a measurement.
{"formula": "KGe3As3", "space_group": "Pnma", "property": "lattice thermal conductivity", "of": {"temperature_K": 600}, "method": {"name": "the phonons' Boltzmann equation with three-phonon, four-phonon and isotope scattering, and wave-like tunnelling between branches, on forces from r²SCAN+rVV10", "program": "The DFT code, phono3py 4.13 and FourPhonon 1.3, with our own scripts for the force constants", "known_error": "In our test of r²SCAN near 300 K on 44 crystals that are bonded in three dimensions, it lay typically 13% above single crystals' measured values and 50% above polycrystals', and one in ten was off by a factor of 2."}, "notes": ["The crystal is taken as perfectly ordered, and any mixing of its elements on one kind of site, as in a solid solution, would usually lower the conductivity, and greatly if their masses differ widely.", "The conductivity is a mean over directions, for the perfect lattice as it is at 0 K, whether or not that survives to this temperature.", "The force constants were fitted to the forces in 50 randomly displaced supercells, with Born charges found by perturbation theory with r²SCAN.", "The strongest bonds set the cubic forces' share, which says little of a loosely held atom.", "The carriers' medians are weighted by the heat that each mode carries, and that of the free path needn't be the product of the other two. These medians follow whichever modes still carry the heat, so more scattering can raise them.", "The carriers' speed along a direction is only its part that way, and the figures that name no direction are of the mean.", "Branches are counted from the lowest at each wavevector.", "The phonons' mesh has 195 wavevectors, and a listed mode's share of the heat is that of all its equivalent wavevectors together. The modes nearest Γ also stand for the longer waves that the mesh misses, so their shares, and those of the lowest frequencies, depend on the mesh. The four-phonon rates are sampled at random, so the lifetime and share of a mode that is scattered mostly that way can be far off.", "Tunnelling between branches is in the conductivity, and is left out of the shares of the heat and of the medians.", "An element's sites are numbered in the order in which the structure lists them.", "Wavevectors q are in the reciprocal axes of the conventional cell."], "caution": "The crystal's structure or ground state is in some doubt; see the notes after the results.", "values": {"conductivity_W_per_m_K": 1.2, "conductivity_by_axis_W_per_m_K": {"a": 0.66, "b": 2.6, "c": 0.27}, "isotopically_pure_conductivity_W_per_m_K": 1.2, "conductivity_in_100_nm_grains_W_per_m_K": 1.0, "conductivity_by_axis_within_one_100_nm_grain_W_per_m_K": {"a": 0.56, "b": 2.3, "c": 0.24}, "frequency_below_which_heat_is_carried_in_100_nm_grains_cm-1": {"50%": 52, "90%": 119}, "percent_of_heat_by_the_lowest_three_branches_in_100_nm_grains": 33, "lattice_thermal_diffusivity_mm2_per_s": 0.74, "isochoric_heat_capacity_MJ_per_m3_K": 1.61, "heat_carriers": {"median_free_path_nm": 10, "median_speed_km_per_s": 1.7, "median_lifetime_ps": 5.1, "percent_of_heat_capacity_that_carries_half_the_heat": 1.7}, "heat_carriers_along_the_best_direction": {"median_speed_km_per_s": 1.7, "median_lifetime_ps": 4.8, "percent_of_heat_capacity_that_carries_half_the_heat": 1.7}, "heat_carriers_along_the_worst_direction": {"median_speed_km_per_s": 0.72, "median_lifetime_ps": 7.1, "percent_of_heat_capacity_that_carries_half_the_heat": 0.27}, "frequency_below_which_heat_is_carried_cm-1": {"50%": 44, "90%": 112}, "percent_of_heat_by_frequency_cm-1": {"0 to 20": 17, "20 to 40": 25, "40 to 60": 22, "60 to 80": 10, "80 to 100": 10, "100 to 120": 7, "120 to 140": 3, "140 to 160": 0, "over 160": 5}, "percent_of_heat_by_branch": {"1": 13, "2": 15, "3": 9, "4": 4, "5": 15, "6": 5, "7 to 84": 40}, "modes_that_carry_the_most_heat": [{"branch": 5, "at": "q = (0, 1/13, 0)", "equivalent_wavevectors": 2, "frequency_cm-1": 31, "speed_km_per_s": 4.4, "lifetime_ps": 21, "percent_of_heat": 4.7}, {"branch": 5, "at": "q = (0, 1/13, 1/3)", "equivalent_wavevectors": 4, "frequency_cm-1": 34, "speed_km_per_s": 4.0, "lifetime_ps": 9.8, "percent_of_heat": 2.9}, {"branch": 5, "at": "q = (1/5, 1/13, 1/3)", "equivalent_wavevectors": 8, "frequency_cm-1": 41, "speed_km_per_s": 3.4, "lifetime_ps": 5.3, "percent_of_heat": 2.1}, {"branch": 2, "at": "q = (0, 1/13, 0)", "equivalent_wavevectors": 2, "frequency_cm-1": 18, "speed_km_per_s": 2.8, "lifetime_ps": 22, "percent_of_heat": 1.9}, {"branch": 3, "at": "q = (1/5, 0, 0)", "equivalent_wavevectors": 2, "frequency_cm-1": 19, "speed_km_per_s": 2.8, "lifetime_ps": 21, "percent_of_heat": 1.8}, {"branch": 5, "at": "q = (1/5, 1/13, 0)", "equivalent_wavevectors": 4, "frequency_cm-1": 40, "speed_km_per_s": 3.7, "lifetime_ps": 6.8, "percent_of_heat": 1.7}, {"branch": 2, "at": "q = (1/5, 1/13, 1/3)", "equivalent_wavevectors": 8, "frequency_cm-1": 20, "speed_km_per_s": 1.8, "lifetime_ps": 14, "percent_of_heat": 1.6}, {"branch": 2, "at": "q = (1/5, 1/13, 0)", "equivalent_wavevectors": 4, "frequency_cm-1": 19, "speed_km_per_s": 2.0, "lifetime_ps": 21, "percent_of_heat": 1.6}], "heat_capacity_weighted_anharmonic_linewidth_percent_of_frequency": 3.1, "cubic_forces_at_classical_thermal_displacements_percent_of_harmonic": 23, "four_phonon_percent_of_heat_carrying_phonons_scattering": 18, "tunnelling_percent_of_conductivity": 12}, "structure": {"cell": {"a": 9.875, "b": 3.817, "c": 18.816}, "sites": [["K", "4c", 0.2367, 0.25, 0.0467], ["Ge", "4c", 0.0075, 0.25, 0.6305], ["Ge", "4c", 0.3267, 0.25, 0.3451], ["Ge", "4c", 0.3984, 0.25, 0.7457], ["As", "4c", 0.0231, 0.25, 0.8688], ["As", "4c", 0.1286, 0.25, 0.4203], ["As", "4c", 0.256, 0.25, 0.2221]], "relaxed_in": "r²SCAN+rVV10", "starting_structure": "a calculated one from the Materials Project"}, "ground_state": {"method": "r²SCAN+rVV10", "program": "dft", "energy_above_hull_meV_per_atom": 13, "magnetic_order": "none"}, "notes_on_the_results": {"notes": ["The conductivity would be 23% higher without four-phonon scattering, and 4% lower in the relaxation-time approximation.", "Our own correction for the longest sound waves, which phono3py's mesh samples poorly, gives 10% of the conductivity.", "The grains' walls are taken to scatter every phonon. The conductivity in grains includes 0.14 W/(m K) of tunnelling, which was calculated again with the walls' scattering added to the modes' widths. The values by axis within one grain include tunnelling.", "Tunnelling isn't calculated again for the mean values without four-phonon scattering and with one isotope of each element, but is held at 0.14 W/(m K).", "By the fitted force constants, the lowest optical mode at Γ is 18 cm⁻¹, moving the atoms mostly along a, with 48% of its kinetic energy on As (18% on As3 and 17% on As1) and 47% on Ge (17% on Ge3 and 17% on Ge2); and the lowest mode of the waves that double the cell, at q = (0, 0, 1/2), is 9 cm⁻¹, moving the atoms mostly along a, with 47% of its kinetic energy on As (16% on As1 and 16% on As2) and 45% on Ge (15% on Ge2 and 15% on Ge1). Under 40 cm⁻¹ the fit can be off by tens of cm⁻¹, and can hide a weak instability. A mode can be low because its atoms are heavy, so these shares needn't show which atom is held most loosely.", "A separate calculation of its harmonic spectrum, by frozen waves, found no imaginary mode at its own wavevectors.", "The remaining notes are on the crystal's structure and ground state.", "The crystal lies 13 meV per atom above another structure of this formula, one built by analogy with a form of KSi₃As₃, in space group Pbam.", "At its size, the gap in r²SCAN+rVV10 is typically 20 to 40% too narrow, by our tests, and can be under half the real one."]}, "run_times": {"this_property": ["Drawing of randomly displaced supercells: 2 s on 4 vCPUs (Intel Xeon).", "r²SCAN+rVV10 single point, 40 runs: from 43 s (84 atoms, 4 k-points) to 7.8 min (140 atoms, 2 k-points) on 4 vCPUs, summing to 76 min.", "r²SCAN+rVV10 single point, 4 runs: from 3 s (140 atoms, 2 k-points) to 6 s (140 atoms, 12 k-points) on one H100 GPU, summing to 19 s.", "r²SCAN+rVV10 single point, 10 runs: from 38 s (140 atoms, 2 k-points) to 84 s (140 atoms, 4 k-points) on 16 vCPUs, summing to 11 min.", "r²SCAN DFPT permittivity and Born charges with their ground state (28 atoms, 32 k-points, 216-point k-mesh for the density and further k-points of its own for the field's response): 14 s on one H100 GPU.", "phono3py and FourPhonon, phonon Boltzmann transport with three-phonon scattering and randomly sampled four-phonon processes, after a fit of force constants to given forces (28 atoms, 195 three-phonon q-points): 8.4 min on 16 vCPUs (AMD EPYC).", "Together these used 10 vCPU-hours and 32 s of an H100."]}}